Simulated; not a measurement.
{"formula": "Cs3Be2Cl8", "space_group": "R-3m", "property": "relaxed structure and formation energy", "method": {"name": "r²SCAN+rVV10", "program": "dft", "known_error": "On compounds with a large volume per atom in our tests, it missed measured formation enthalpies by 0.06 eV per atom and volumes by 1.7% on average. Its competing phases and elements may have used any of our builds. Put on one zero, their energies agreed within 0.13 meV per atom in nine of ten, but about one magnetic run in fifty ended in another state."}, "notes": ["A learned potential took the relaxation's first steps, and DFT finished it. No distortion of lower symmetry was looked for, except any that an order of spins or orbitals brings, so the crystal may be unstable against one.", "The hull is built from a list of measured and predicted phases of these elements, in the same method. Most of those were relaxed by a learned potential and then loosely by DFT, which in a few left the potential's cell as it was.", "The states at the Fermi level are averaged over about 0.1 eV.", "A label such as Cs1 counts that element's sites, in the structure's order.", "The formation energy is relative to bcc Cs, hcp Be and Cl₂ molecules.", "Our list of phases has no other structure of this formula, so none was compared.", "Without a U, r²SCAN+rVV10 can turn an insulating oxide or halide with moments into a metal.", "r²SCAN+rVV10 can give a metal moments that are too large, or that the real one lacks, and can choose the wrong order."], "caution": "Some of these results are doubtful; see the notes after them.", "structure": {"cell": {"a": 6.96, "c": 27.184}, "sites": [["Cs", "3a", 0, 0, 0], ["Cs", "6c", 0, 0, 0.209], ["Be", "6c", 0, 0, 0.4127], ["Cl", "6c", 0, 0, 0.3379], ["Cl", "18h", 0.1583, 0.8417, 0.5635]], "relaxed_in": "r²SCAN+rVV10", "before_relaxation": {"source": "a calculated one from the Alexandria database", "space_group": "R-3m", "cell": {"a": 7.192, "c": 28.32}, "sites": [["Cs", "3a", 0, 0, 0], ["Cs", "6c", 0, 0, 0.2108], ["Be", "6c", 0, 0, 0.4126], ["Cl", "6c", 0, 0, 0.3405], ["Cl", "18h", 0.1546, 0.8454, 0.5652]]}}, "values": {"formation_energy_eV_per_atom": -1.903, "energy_above_hull_meV_per_atom": 77, "cohesive_energy_eV_per_atom": 3.49, "band_gap_eV": 0.0, "states_at_fermi_level_per_eV_per_atom": 1.02, "unenhanced_sommerfeld_coefficient_mJ_per_K2_per_mol_of_atoms": 2.4, "density_g_per_cm3": 3.06, "volume_Å3_per_atom": 29.24, "magnetic_order": "ferromagnetic", "kind_of_order_is_decided_in_this_method": false, "net_moment_μB_per_formula_unit": 1.0, "dimensions_of_bonding": 3, "is_polar": false, "nearest_neighbours_Å": {"Be–Cl": 2.01, "Cs–Cl": 3.5}, "neighbours": {"Cs1": "12 Cl (6 at 3.51 and 6 at 4.02 Å)", "Cs2": "10 Cl (1 at 3.50, 6 at 3.53 and 3 at 3.57 Å)", "Be": "4 Cl (3 at 2.01 and 1 at 2.03 Å) [BeCl₄ tetrahedron]", "Cl1": "1 Be at 2.03 Å and 4 Cs (1 at 3.50 and 3 at 4.02 Å)", "Cl2": "1 Be at 2.01 Å and 4 Cs (1 at 3.51, 2 at 3.53 and 1 at 3.57 Å)"}, "lowest_mixture_of_other_formulas": [{"formula": "Cs2BeCl4", "space_group": "Pnma", "share_of_atoms": 0.538, "formation_energy_eV_per_atom": -2.184, "structure_is_from": "the Materials Project"}, {"formula": "CsBeCl3", "space_group": "C2/m", "share_of_atoms": 0.385, "formation_energy_eV_per_atom": -2.049, "structure_is_from": "OQMD"}, {"formula": "Cl2", "space_group": "Cmce", "share_of_atoms": 0.077, "formation_energy_eV_per_atom": -0.207, "structure_is_from": "the Materials Project"}], "energy_above_that_mixture_meV_per_atom": 77}, "notes_on_the_results": {"notes": ["A rougher run with slight opposed spins ended close enough in energy to parallel spins that those may not be the lowest, so the kind of order isn't decided."]}, "run_times": {"relaxation_and_ground_state": ["The learned potential PET-MAD, first guess at the structure, which DFT may not use (13 atoms): 17 s on 4 vCPUs (AMD EPYC).", "r²SCAN+rVV10 single point, 2 runs (13 atoms): 9 s (108 k-points, light settings) and 10 s (25 k-points, spin-polarised) on 4 vCPUs (Intel Xeon).", "r²SCAN+rVV10 single point, 10 runs: from 6 s (13 atoms, 108 k-points, spin-polarised, light settings) to 21 s (13 atoms, 98 k-points, spin-polarised, light settings) on 16 vCPUs, summing to 1.9 min.", "r²SCAN+rVV10 relaxation (13 atoms, 108 k-points, spin-polarised, 5 steps): 7 s on 16 vCPUs (AMD EPYC).", "r²SCAN+rVV10 single point with band energies, 2 runs (13 atoms, 245 k-points, spin-polarised): 7 s (bands at 13 k-points) and 24 s (bands at 90 k-points) on 16 vCPUs.", "Together these used 42 vCPU-minutes."]}}